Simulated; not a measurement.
{"formula": "Sr2AlRhO6", "space_group": "Fm-3m", "property": "magnetocrystalline anisotropy and orbital moments", "method": {"name": "r²SCAN with spin–orbit coupling, by second variation with a local stand-in for r²SCAN's exchange–correlation kernel in the spins' response", "program": "dft", "known_error": "On 20 ferromagnetic metals in our tests, given their measured structures and orders, it had the measured easy direction for 15 and the anisotropy constant within a factor of two for 10, but another order can reverse its sign."}, "notes": ["These values belong to the calculated collinear order, which may well not be the real one, and another order would have others.", "The finest k-mesh has 1,568 points, with 130 empty bands and a smearing of 0.1 eV.", "In the calculated order, spins are opposed in half of the Rh–Rh pairs at 5.44 Å and in all at 7.69 Å. The real crystal's pattern can be another.", "The remaining notes are on the crystal's structure and ground state.", "Without a U, r²SCAN can turn an insulating oxide or halide with moments into a metal.", "r²SCAN can give a metal moments that are too large, or that the real one lacks, and can choose the wrong order."], "caution": "The crystal's structure or ground state is in some doubt; see the notes after the results.", "structure": {"cell": {"a": 7.687}, "sites": [["Sr", "8c", 0.25, 0.25, 0.25], ["Al", "4a", 0, 0, 0], ["Rh", "4b", 0.5, 0.5, 0.5], ["O", "24e", 0.2461, 0, 0]], "relaxed_in": "r²SCAN", "starting_structure": "a calculated one from the Alexandria database"}, "values": {"anisotropy_constant_MJ_per_m3": null}, "ground_state": {"method": "r²SCAN", "program": "dft", "energy_above_hull_meV_per_atom": 0, "magnetic_order": "antiferromagnetic"}, "notes_on_the_results": {"notes": ["None of the figures below is given as a value, since it is an oxide or a halide that comes out as a metal, which is often false and then spoils the anisotropy.", "Spin–orbit coupling is added to the collinear state by second variation. In r²SCAN the spin moments within atomic spheres are Rh ±0.74, O ±0.11 μB.", "The easiest direction comes out as [0.53 1 0.54]. Spins along [1 0 −1] cost 0.040 meV per magnetic atom more, and along [−0.94 1 −0.94], the hardest, 0.460. The barrier between the first two is K = 0.056 MJ/m³, to within about 0.109 from the k-points and their smearing. The order has less symmetry than the crystal, and this is for the domain whose spins are reversed by the shortest step along [101] and kept by that along [011].", "Orbital moments within atomic spheres, in second variation, with the spins along [0.53 1 0.54] and then along [1 0 −1], and positive where parallel to the atom's spin: Rh 0.058 and 0.057; O 0.006 and 0.006 μB.", "The remaining notes are on the crystal's structure and ground state.", "The crystal's relaxation began in space group I4/m with 10 atoms in the primitive cell, and ended within 0.03 Å of the higher symmetry of space group Fm-3m.", "Against the structure on which the magnetic orders were first compared, the lowest one's relaxation shifts atoms by up to 0.04 Å.", "The ground state leaves out spin–orbit coupling, which is strong on Rh, and can change or remove the moments, and with them the order and any gap."]}, "run_times": {"this_property": ["r²SCAN single point with force-theorem magnetic anisotropy, 2 runs (20 atoms, 196 k-points, spin-polarised): 88 s and 7.3 min (1,568-point k-mesh for the non-self-consistent bands) on 16 vCPUs (AMD EPYC).", "pymatgen, Ewald sums of magnetic dipoles: 1 s on 4 vCPUs (AMD EPYC).", "Together these used 2.3 vCPU-hours."]}}